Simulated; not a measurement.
{"formula": "ZnCrP2O7", "space_group": "P-1", "property": "electric field gradients and quadrupole couplings", "method": {"name": "r²SCAN+U (U = 1 eV on Cr)", "program": "dft", "known_error": "In our tests on 74 crystals, none a known magnet or with a U, 83 quadrupole couplings lay typically 10% from the measured ones, but small ones can be far off, and in four salts with nearly degenerate d orbitals Fe's Mössbauer splittings were mostly 1.6 to 3 times too large."}, "notes": ["The gradients are for atoms at rest. Vzz is the tensor's principal value of largest size. A coupling is the size of eQVzz/h, for the isotope's tabulated quadrupole moment Q (Stone, IAEA, INDC(NDS)-0833, 2021). A site's number counts its element's sites in the structure's order.", "The gradients are those of the magnetic state, whose order, uneven filling of the orbitals or slight distortion can give a site a gradient or an asymmetry that the structure's symmetry forbids. Where it makes a site's atoms differ, the largest is given. An NQR line leaves out the hyperfine field of that order, which would split it.", "The remaining notes are on the crystal's structure and ground state.", "In our tests on oxides, the gap in r²SCAN with a U missed measured ones by 0.5 eV on average, and was about as often too wide as too narrow.", "r²SCAN+U can choose the wrong magnetic order, or give one to a crystal that really has none."], "caution": "Some of these results are doubtful; see the notes after them.", "structure": {"cell": {"a": 6.24, "b": 6.359, "c": 7.136, "alpha": 69.93, "beta": 75.1, "gamma": 81.16}, "sites": [["Zn", "2i", 0.0681, 0.212, 0.3058], ["Cr", "2i", 0.3265, 0.407, 0.7256], ["P", "2i", 0.1656, 0.7106, 0.2649], ["P", "2i", 0.3921, 0.8626, 0.8202], ["O", "2i", 0.0054, 0.5619, 0.2468], ["O", "2i", 0.048, 0.87, 0.3847], ["O", "2i", 0.2528, 0.718, 0.7684], ["O", "2i", 0.257, 0.8761, 0.0446], ["O", "2i", 0.3494, 0.562, 0.3565], ["O", "2i", 0.385, 0.1032, 0.6879], ["O", "2i", 0.3789, 0.2458, 0.1533]], "relaxed_in": "r²SCAN+U (U = 1 eV on Cr)", "starting_structure": "a calculated one from the Materials Project"}, "values": {"sites": {"Zn": {"Vzz_1e21_V_per_m2": 5.72, "asymmetry": 0.49, "Vzz_axis": "at 88° to its shortest bond (to O)", "isotope": "67Zn", "quadrupole_coupling_size_MHz": 16.9, "highest_NQR_line_MHz": 4.85}, "Cr": {"Vzz_1e21_V_per_m2": 1.43, "asymmetry": 0.6, "isotope": "53Cr", "quadrupole_coupling_size_MHz": 5.2, "highest_NQR_line_MHz": 2.75}, "P1": {"Vzz_1e21_V_per_m2": 4.25, "asymmetry": 0.31}, "P2": {"Vzz_1e21_V_per_m2": 6.92, "asymmetry": 0.28}, "O1": {"Vzz_1e21_V_per_m2": 8.86, "asymmetry": 0.47, "isotope": "17O", "quadrupole_coupling_size_MHz": 5.48, "highest_NQR_line_MHz": 1.58}, "O2": {"Vzz_1e21_V_per_m2": 9.16, "asymmetry": 0.87, "isotope": "17O", "quadrupole_coupling_size_MHz": 5.67, "highest_NQR_line_MHz": 1.53}, "O3": {"Vzz_1e21_V_per_m2": 9.64, "asymmetry": 0.57, "isotope": "17O", "quadrupole_coupling_size_MHz": 5.97, "highest_NQR_line_MHz": 1.69}, "O4": {"Vzz_1e21_V_per_m2": 13.6, "asymmetry": 0.34, "isotope": "17O", "quadrupole_coupling_size_MHz": 8.4, "highest_NQR_line_MHz": 2.47}, "O5": {"Vzz_1e21_V_per_m2": 8.89, "asymmetry": 0.63, "isotope": "17O", "quadrupole_coupling_size_MHz": 5.5, "highest_NQR_line_MHz": 1.55}, "O6": {"Vzz_1e21_V_per_m2": 9.49, "asymmetry": 0.34, "isotope": "17O", "quadrupole_coupling_size_MHz": 5.87, "highest_NQR_line_MHz": 1.72}, "O7": {"Vzz_1e21_V_per_m2": 10.7, "asymmetry": 0.43, "isotope": "17O", "quadrupole_coupling_size_MHz": 6.6, "highest_NQR_line_MHz": 1.92}}}, "ground_state": {"method": "r²SCAN+U", "program": "dft", "energy_above_hull_meV_per_atom": 40, "magnetic_order": "antiferromagnetic"}, "notes_on_the_results": {"notes": ["Where the asymmetry is near 1, Vzz's sign and axis say little.", "The remaining notes are on the crystal's structure and ground state.", "Another structure of this formula, one from the Materials Project in space group P-1 too but with its atoms arranged differently, lies 12 meV per atom below the crystal.", "The electrons with a U may settle in several states, and this is the lowest that a search found in this cell."]}, "run_times": {"this_property": ["r²SCAN+U single point with electric field gradients (22 atoms, 168 k-points, spin-polarised): 48 s on 16 vCPUs (AMD EPYC)."]}}